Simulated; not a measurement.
{"material": "amorphous Hf₅₇Si₂₇Al₁₁Zr₅ oxide", "family": "amorphous high-κ oxides", "design": {"base": "Hf", "second": "Si", "second_percent": 27, "third": "Al", "third_percent": 11, "fourth": "Zr", "fourth_percent": 5, "nitrogen": 0}, "nominal_atomic_percent": {"Al": 3.74, "Hf": 19.35, "O": 66.04, "Si": 9.17, "Zr": 1.7}, "method": "One cell of this glass, which learned potentials quenched from the melt and DFT then relaxed. One cell's values scatter about the glass's. Springs kept the hot anions from pairing. So fast a quench leaves more disorder than a real glass has, and the composition may really crystallise or unmix. VASP then calculated the cells in r²SCAN+rVV10 at one k-point, without spin. A cell counts as relaxed if no force is over 0.15 eV/Å. A learned potential proposes how the ions follow a strain or a field, and directions in which it slides are pinned. That can leave one cell's modulus a fifth too high. The moduli are Voigt's averages, an upper bound. Neighbours are counted within 1.32 times the cation's usual distance to its three nearest anions, and their means are over the cations. The mean bond length averages each kind of bond's median. The formation energy is from the elements' crystals and molecules, whose runs had their own cutoff and k-meshes, with no correction. The electrons' responses are plain r²SCAN's. The spectrum is of independent electrons on a finer mesh, with the empty bands raised by HSE06's shift. Tauc's line is fitted where α is 30,000 to 200,000 per cm, and no gap is given where it ends well below the cells' lowest transitions. The index is at 633 nm, from ε∞ in a finite field, with that spectrum's dispersion.", "check_against_measurements": {"summary": "Against measurements on dense films and bulk glasses of oxides and oxynitrides, this method's mean error, and its root-mean-square error in a change, were: density 1% low and 5% (45 cases); Young's modulus 18% low and 21% (29 cases); index 1% high and 3% (34 cases); dielectric constant κ 3% low and 37% (76 cases); Tauc gap 13% low and 23% (31 cases, and 1 with no value). Over amorphous materials of all sorts, they were 1% high and 2% for 50 bond lengths, and 1% high and 13% for 53 coordination numbers. No formation energy or thermal conductivity was compared.", "properties": {"density": {"bar": "met", "least_change_taken_as_resolved": "12%"}, "Young's modulus": {"bar": "missed, with an error in a change of 21% (23% among films), against a bar of 11% and 64% for predicting no change", "least_change_taken_as_resolved": "26%"}, "refractive index": {"bar": "missed, with an error in a change of 4.1% among films, against a bar of 3.5% and 19% for predicting no change", "least_change_taken_as_resolved": "7%"}, "dielectric constant κ": {"bar": "missed, with an error in a change of 37% (45% among films), against a bar of 15% and 90% for predicting no change", "least_change_taken_as_resolved": "57%"}, "Tauc gap": {"bar": "missed, with an error in a change of 23%, against a bar of 9% and 39% for predicting no change", "least_change_taken_as_resolved": "26%"}, "mean bond length": {"bar": "missed, with an error in a change of 2.7% among films, against a bar of 2% and 22% for predicting no change", "least_change_taken_as_resolved": "4%"}, "mean coordination number": {"bar": "missed, with an error in a change of 13% (15% among films), against a bar of 10% and 69% for predicting no change", "least_change_taken_as_resolved": "17%"}}}, "atoms_in_the_cell": {"Al": 4, "Hf": 20, "O": 66, "Si": 9, "Zr": 1}, "density_g_per_cm3": 6.427, "youngs_modulus_gpa": 114.367, "mean_coordination": 5.353, "mean_bond_length_angstrom": 1.971, "formation_energy_ev_per_atom": -3.437, "static_dielectric_constant": 10.792, "refractive_index": 1.857, "tauc_gap_ev": 5.9, "bulk_modulus_gpa": 97.591, "shear_modulus_gpa": 43.829, "electronic_dielectric_constant": 3.367, "hse06_gap_between_levels_at_gamma_ev": 5.553, "failures": [], "structure_from_the_learned_potential": {"cubic_cell_side_angstrom": 10.988, "positions_angstrom": {"Al": [[0.823, 8.252, 8.901], [9.318, 7.2, 7.232], [8.764, 8.609, 9.933], [3.561, 1.47, 6.146]], "Hf": [[9.119, 0.002, 7.989], [9.003, 7.875, 2.102], [9.005, 0.199, 0.471], [8.743, 2.351, 5.708], [2.407, 6.439, 2.542], [10.328, 5.148, 4.703], [3.654, 3.002, 9.052], [9.619, 10.17, 4.108], [9.471, 2.16, 2.75], [9.696, 3.919, 8.514], [0.808, 3.144, 0.536], [1.979, 2.796, 3.724], [1.459, 7.414, 5.596], [6.671, 3.091, 10.956], [5.746, 2.032, 4.192], [3.533, 9.246, 7.978], [7.607, 4.877, 2.716], [3.491, 8.987, 0.435], [4.39, 5.038, 4.571], [6.943, 9.133, 5.563]], "O": [[2.733, 4.602, 3.36], [7.68, 1.696, 4.069], [4.606, 2.356, 10.94], [0.117, 9.215, 5.176], [9.057, 2.028, 7.844], [1.356, 5.222, 0.994], [0.817, 6.691, 9.644], [2.162, 5.644, 6.381], [6.781, 2.516, 6.367], [2.072, 2.633, 10.114], [0.837, 6.483, 3.838], [10.276, 6.962, 0.813], [5.553, 9.586, 7.151], [6.804, 0.612, 8.296], [8.83, 5.805, 8.2], [7.874, 7.742, 6.463], [9.127, 6.114, 3.328], [10.539, 6.635, 6.103], [10.467, 3.827, 10.324], [0.526, 4.247, 7.922], [3.84, 4.914, 8.83], [6.143, 4.264, 3.91], [5.356, 8.64, 4.446], [9.998, 8.289, 8.514], [2.762, 9.171, 5.182], [4.905, 0.656, 5.216], [2.573, 2.14, 1.829], [5.151, 1.709, 2.332], [7.608, 9.428, 8.848], [10.428, 1.604, 0.924], [7.922, 4.361, 9.902], [0.877, 3.773, 5.271], [3.304, 6.944, 4.508], [7.54, 1.315, 10.856], [6.096, 4.913, 0.913], [4.576, 1.728, 7.634], [4.882, 9.826, 9.532], [4.042, 7.366, 7.83], [3.718, 10.904, 0.889], [4.906, 7.544, 0.425], [4.507, 6.095, 2.541], [6.013, 3.065, 8.984], [1.898, 7.599, 0.87], [9.79, 10.395, 9.803], [10.402, 9.077, 2.666], [10.922, 0.134, 7.335], [0.276, 3.243, 2.707], [2.13, 1.188, 4.962], [1.55, 8.579, 7.338], [2.893, 0.0, 7.172], [6.173, 6.036, 8.659], [8.079, 8.924, 3.874], [8.963, 3.75, 4.014], [8.906, 0.244, 2.464], [3.946, 3.041, 4.868], [2.603, 2.962, 7.141], [8.082, 3.288, 1.611], [10.191, 1.221, 4.583], [3.327, 8.582, 2.586], [9.408, 4.126, 6.33], [7.017, 6.833, 2.103], [2.312, 9.077, 9.696], [4.993, 5.363, 6.405], [7.955, 7.08, 10.269], [8.377, 10.604, 6.065], [8.45, 9.199, 0.619]], "Si": [[6.171, 10.084, 8.572], [4.738, 5.919, 7.907], [0.732, 6.564, 0.238], [3.975, 1.486, 1.23], [6.153, 2.024, 7.765], [3.819, 8.509, 4.136], [1.581, 4.169, 6.74], [7.61, 5.861, 9.325], [5.599, 6.433, 1.373]], "Zr": [[1.267, 10.644, 6.014]]}}, "structure_relaxed_by_dft": {"cubic_cell_side_angstrom": 10.947, "positions_angstrom": {"Al": [[0.799, 8.254, 8.869], [9.274, 7.159, 7.19], [8.738, 8.563, 9.915], [3.551, 1.461, 6.108]], "Hf": [[9.065, 10.931, 7.988], [8.965, 7.845, 2.103], [8.995, 0.18, 0.478], [8.73, 2.326, 5.696], [2.402, 6.417, 2.515], [10.304, 5.124, 4.667], [3.631, 2.966, 9.009], [9.588, 10.14, 4.083], [9.433, 2.166, 2.736], [9.654, 3.9, 8.486], [0.815, 3.131, 0.539], [1.965, 2.793, 3.715], [1.459, 7.387, 5.577], [6.642, 3.057, 10.929], [5.742, 2.037, 4.187], [3.505, 9.221, 7.943], [7.575, 4.858, 2.708], [3.467, 8.965, 0.424], [4.365, 5.024, 4.563], [6.915, 9.117, 5.537]], "O": [[2.717, 4.594, 3.363], [7.674, 1.676, 4.055], [4.587, 2.335, 10.886], [0.111, 9.178, 5.152], [9.016, 2.017, 7.829], [1.373, 5.202, 0.973], [0.826, 6.676, 9.579], [2.178, 5.615, 6.349], [6.755, 2.502, 6.327], [2.054, 2.584, 10.071], [0.839, 6.46, 3.817], [10.238, 6.935, 0.797], [5.529, 9.547, 7.134], [6.788, 0.603, 8.254], [8.781, 5.776, 8.162], [7.831, 7.707, 6.426], [9.095, 6.095, 3.31], [10.508, 6.606, 6.076], [10.427, 3.828, 10.301], [0.532, 4.235, 7.913], [3.806, 4.884, 8.816], [6.12, 4.245, 3.908], [5.347, 8.613, 4.411], [9.943, 8.252, 8.464], [2.753, 9.148, 5.17], [4.898, 0.632, 5.178], [2.574, 2.159, 1.829], [5.172, 1.731, 2.304], [7.58, 9.388, 8.835], [10.415, 1.588, 0.937], [7.888, 4.324, 9.868], [0.874, 3.752, 5.26], [3.298, 6.928, 4.489], [7.548, 1.297, 10.776], [6.075, 4.889, 0.907], [4.563, 1.701, 7.598], [4.849, 9.8, 9.518], [4.002, 7.336, 7.8], [3.688, 10.875, 0.906], [4.877, 7.514, 0.403], [4.49, 6.069, 2.531], [5.987, 3.057, 8.95], [1.883, 7.585, 0.852], [9.791, 10.308, 9.784], [10.377, 9.072, 2.624], [10.868, 0.146, 7.333], [0.263, 3.281, 2.705], [2.129, 1.178, 4.928], [1.533, 8.568, 7.308], [2.871, 0.015, 7.141], [6.132, 6.022, 8.655], [8.056, 8.884, 3.852], [8.915, 3.738, 4.005], [8.856, 0.249, 2.458], [3.931, 3.018, 4.854], [2.597, 2.935, 7.109], [8.052, 3.268, 1.6], [10.19, 1.214, 4.572], [3.31, 8.553, 2.563], [9.39, 4.105, 6.309], [6.987, 6.813, 2.101], [2.278, 9.08, 9.659], [4.982, 5.333, 6.396], [7.933, 7.036, 10.252], [8.347, 10.58, 6.048], [8.39, 9.161, 0.631]], "Si": [[6.141, 10.042, 8.56], [4.703, 5.891, 7.894], [0.733, 6.538, 0.213], [3.967, 1.491, 1.231], [6.133, 2.018, 7.732], [3.806, 8.494, 4.114], [1.58, 4.152, 6.727], [7.575, 5.825, 9.3], [5.575, 6.412, 1.356]], "Zr": [[1.238, 10.624, 5.994]]}}, "run_times": ["melt and quench on the learned potential PET-MAD-S 1.6 (with VASP's single points, to correct its pressure), 6 runs (97 to 101 atoms): 5,949 to 7,684 s each on 4 vCPUs (AMD EPYC, Intel Xeon).", "r²SCAN+rVV10 relaxation in VASP, 6 runs (97 to 101 atoms): 318 to 932 s each on 16 vCPUs (AMD EPYC, Intel Xeon).", "r²SCAN response to a field in VASP, 4 runs (100 atoms): 1,250 to 2,279 s each on 16 vCPUs (AMD EPYC).", "r²SCAN+rVV10 force constants in VASP, 4 runs (100 atoms): 507 to 831 s each on 16 vCPUs (AMD EPYC, Intel Xeon).", "r²SCAN+rVV10 elastic constants in VASP, 6 runs (97 to 101 atoms): 1,000 to 1,207 s each on 16 vCPUs (AMD EPYC).", "HSE06 levels in VASP, 4 runs (100 atoms): 198 to 226 s each on 16 vCPUs (AMD EPYC, Intel Xeon).", "r²SCAN optical spectrum in VASP, 4 runs (100 atoms): 444 to 969 s each on 16 vCPUs (AMD EPYC, Intel Xeon)."]}